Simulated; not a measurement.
{"formula": "Ba2Lu(BO3)2Cl", "space_group": "P2_1/m", "property": "band gap", "method": {"name": "HSE06, without phonons or spin–orbit coupling, but for the values that name the coupling", "program": "dft", "known_error": "In our tests on crystals other than halides to which it gave 4 to 6 eV, HSE06 missed 14 measured band gaps by 0.4 eV on average, nearly always too narrow, and 28 edges of absorption by as much, either way."}, "notes": ["Coordinates of k are in the reciprocal axes of the conventional cell."], "structure": {"cell": {"a": 6.388, "b": 5.271, "c": 11.229, "beta": 96.27}, "sites": [["Ba", "2e", 0.0903, 0.25, 0.2036], ["Ba", "2e", 0.3445, 0.25, 0.5771], ["Lu", "2e", 0.3488, 0.25, 0.9151], ["B", "2e", 0.6223, 0.25, 0.2707], ["B", "2e", 0.7902, 0.25, 0.9292], ["O", "2e", 0.4769, 0.25, 0.3521], ["O", "2e", 0.9952, 0.25, 0.9094], ["O", "4f", 0.2933, 0.5259, 0.7669], ["O", "4f", 0.3265, 0.5299, 0.064], ["Cl", "2e", 0.8522, 0.25, 0.5874]], "relaxed_in": "r²SCAN", "starting_structure": "a calculated one from the Materials Project"}, "values": {"band_gap_eV": 5.83, "gap_type": "indirect", "valence_top_at": "zone-boundary point k = (0.5, 0, 0)", "conduction_bottom_at": "Γ", "least_direct_gap_eV": 5.94, "least_direct_gap_at": "Γ", "band_gap_with_spin_orbit_eV": 5.82}, "ground_state": {"method": "r²SCAN", "program": "dft", "energy_above_hull_meV_per_atom": 0, "band_gap_eV": 4.78, "magnetic_order": "none"}, "notes_on_the_results": {"notes": ["The gap with spin–orbit coupling is HSE06's, less the 0.01 eV that the coupling takes from the gap in r²SCAN on this structure."]}, "run_times": {"this_property": ["HSE06 single point with band energies (24 atoms, 18 k-points, bands at 7 k-points): 27 s on 16 vCPUs (Intel Xeon).", "r²SCAN+SOC single point with band energies (24 atoms, 24 k-points, with a search for the band edges over many further k-points): 39 s on 16 vCPUs (Intel Xeon).", "Together these used 18 vCPU-minutes.", "Of these, the runs added for a study of the band edges with spin–orbit coupling (methods run: r²SCAN+SOC) used 10 vCPU-minutes.", "A calculation may also rest on runs that weren't added for it."]}}